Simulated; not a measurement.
{"formula": "Sc2Pd8Au", "space_group": "C2/m", "property": "optical response and colour of a metal", "method": {"name": "r²SCAN", "program": "dft", "known_error": "In our tests on 21 metals, its reflectance near 633 nm missed the measured one by 4 percentage points in the median, but by 19 to 28 in copper, TiN and AuAl₂, and in an earlier test by 38 in VN."}, "notes": ["The spectrum is that of independent particles, without local fields or spin–orbit coupling. The free electrons' damping isn't calculated, but taken as 0.1 eV. The transitions between bands are smeared by 0.1 eV, and their lifetimes, which would smooth peaks and dips, are left out.", "A reflectance is a flat surface's at normal incidence, and the colour is that of its mirror reflection in daylight. They and ε are means over polarisations. The film is free-standing and has that mean ε, and the sunlight is AM1.5G. The sphere is far smaller than the wavelength, and a value for a range is a mean over photon energy.", "The lowest plasmon is taken as the first energy at which ε₁ rises through zero with an ε₂ under 2, or under 5 if that zero is sharp. The strongest peak of energy loss can lie far higher. Over 8 eV ε₁ often grazes zero, so the plasmon can be many eV wide, and another zero could have counted. Its energy hasn't been tested against measurement."], "values": {"unscreened_plasma_energy_of_free_electrons_eV": 4.25, "least_unscreened_plasma_energy_over_polarisations_eV": 3.88, "polarisation_of_plasmon_and_onset": "in the direction in which the crystal conducts best", "lowest_plasmon_eV": 8.62, "interband_onset_eV": null, "reflectance_percent": {"450 nm": 56, "550 nm": 56, "633 nm": 58, "650 nm": 58}, "permittivity_at_633_nm": {"ε1": -2.5, "ε2": 23}, "interband_ε2": {"0.5 eV": 54, "0.75 eV": 44, "1 eV": 34, "1.25 eV": 30, "1.5 eV": 26, "2 eV": 22, "3 eV": 14, "5 eV": 7.2}, "plasmonic_quality_−ε1/ε2_at_633_nm": 0.11, "colour_CIELAB": {"L*": 80, "a*": 1, "b*": 1, "C*": 2}, "sunlight_absorbed_by_an_opaque_piece_percent": 40, "daylight_through_a_10_nm_film_percent": 22, "width_of_hyperbolic_range_eV": 0.0, "absorption_of_a_small_sphere_in_water_um2_per_um3": {"400 to 700 nm": 15, "700 to 1350 nm": 5.0}, "mean_interband_ε2_from_800_to_2500_nm": 36}, "structure": {"cell": {"a": 14.195, "b": 4.061, "c": 6.358, "beta": 107.12}, "sites": [["Sc", "4i", 0.2819, 0, 0.3358], ["Pd", "4i", 0.0961, 0, 0.4532], ["Pd", "4i", 0.1767, 0, 0.9075], ["Pd", "4i", 0.3544, 0, 0.8024], ["Pd", "4i", 0.4584, 0, 0.2755], ["Au", "2a", 0, 0, 0]], "relaxed_in": "r²SCAN", "starting_structure": "a calculated one from the Alexandria database"}, "ground_state": {"method": "r²SCAN", "program": "dft", "energy_above_hull_meV_per_atom": 87, "magnetic_order": "none"}, "notes_on_the_results": {"notes": ["The free electrons' plasma energy is 4.25 eV (4.8 at 16° from c, 4.0 at 33° from a and 3.9 along b). The plasmon is given for light polarised in the direction in which the crystal conducts best. With the transitions between bands, the lowest plasmon lies at 8.62 eV, where that polarisation's ε₁ rises through zero and ε₂, with the free electrons' part, is 1.6.", "For light polarised in the direction in which the crystal conducts best, the ε₂ of the transitions between bands is already over 1 at 0.3 eV, the lowest energy that is looked at, so no onset is given. A clear window, in which it stays under 1 just above the plasmon, is looked for only where the plasmon lies under 5 eV.", "At 633 nm, by axis, ε is −7.4 + 24i along b, −3.7 + 20i at 3° from c and 3.6 + 24i nearly perpendicular to the bc plane. Depending on the polarisation, the reflectance runs from 54 to 63%, a contrast of 9 points.", "The absorption of a small sphere of it in water has no strong, clear peak between 0.5 and 5 eV, but rises to 75 μm² per μm³ by 5 eV. The sphere's plasmon needs ε₁ near −3.5 and a small ε₂.", "From 1.10 eV to 2.49 eV, ε₁ is negative for one polarisation and positive for another, and that is the widest of several such stretches. But to count as hyperbolic it has to be larger in size than ε₂ in both, and no such range is 0.05 eV wide. Within that stretch it comes nearest at 1.77 eV, where ε is −6.1 + 29i along b and 5.0 + 24i perpendicular to the bc plane."]}, "run_times": {"this_property": ["r²SCAN single point with independent-particle optics (11 atoms, 384 k-points, 197 bands, k·p interpolation between the k-points): 1.9 min on 16 vCPUs (Intel Xeon)."]}}